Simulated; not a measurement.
{"formula": "SrCuO2", "space_group": "P4/mmm", "property": "surface energy and work function", "of": {"face": "(0 0 1)", "termination": "half a plane of CuO2, with Sr at 1.72 Å beneath it as cut"}, "method": {"name": "r²SCAN on a slab", "program": "dft", "known_error": "In our r²SCAN tests on four faces of Fe and Ni, work functions were 0.25 to 1.0 eV too low, and Fe's mean surface energy matched measurement; other magnets' are untested."}, "notes": ["Those differ slightly, which adds to the error of any difference between the runs, and can by itself fail a check.", "The slab was started in the crystal's magnetic order, and no other was tried at the face.", "The surface stress is rough: in our test on one face of a metal, it went from 0.8 to 1.9 N/m with the mesh and the thickness.", "The moments are sizes, for each element's outermost atoms, however deep those lie. Each is within a sphere whose radius is about 0.4 of its atom's shortest bond, so a change in that bond at the face changes the value by that alone.", "The cut leaves half of one plane on each side, and a face that ends in a whole plane can have very different values.", "The cut breaks 26.2 Sr–O (2.61 Å) and 13.1 Cu–O (1.95 Å) bonds per nm², for the two new faces together.", "The slab is bare and stoichiometric. A learned potential (PET-OMat) chose its cut and starting positions, from which r²SCAN relaxed it. A reconstruction may have been missed, and no other thickness was tried.", "The remaining notes are on the crystal's structure and ground state.", "Without a U, r²SCAN can turn an insulating oxide or halide with moments into a metal.", "r²SCAN can give a metal moments that are too large, or that the real one lacks, and can choose the wrong order."], "values": {"surface_energy_J_per_m2": 1.3, "work_function_eV": 5.87, "tensile_surface_stress_averaged_over_directions_N_per_m": -1.0, "outer_atoms_move_out_from_slab_middle_A": {"Cu": -0.03, "O": -0.33}, "moment_within_spheres_of_topmost_atoms_μB": {"Cu": 0.43}, "their_moment_within_spheres_in_the_crystal_μB": {"Cu": 0.46}}, "structure": {"cell": {"a": 3.909, "c": 3.445}, "sites": [["Sr", "1a", 0, 0, 0], ["Cu", "1d", 0.5, 0.5, 0.5], ["O", "2e", 0, 0.5, 0.5]], "relaxed_in": "r²SCAN", "starting_structure": "a calculated one from the Open Quantum Materials Database", "slab": {"atoms": 32, "thickness_A": 13.8, "surface_cell": {"a": 5.53, "b": 5.53, "gamma": 90.0}}}, "ground_state": {"method": "r²SCAN", "program": "dft", "energy_above_hull_meV_per_atom": 9, "magnetic_order": "antiferromagnetic"}, "notes_on_the_results": {"notes": ["Another cut of this face gives 1.31 J/m².", "The remaining notes are on the crystal's structure and ground state.", "The crystal lies 9 meV per atom above another structure of this formula, one from the Materials Project in space group Cmcm."]}, "run_times": {"this_property": ["The learned potential PET-OMat, first guess at the structure, which DFT may not use (16 atoms): 17 s on 4 vCPUs (AMD EPYC).", "The learned potential PET-OMat, screening and relaxations of candidate slabs, 4 runs: from 39 s (at most 96 atoms, 1 face) to 4.4 min (at most 96 atoms, 8 faces) on 16 vCPUs (AMD EPYC), summing to 8.0 min.", "r²SCAN relaxation in a fixed cell (48 atoms, 25 k-points, spin-polarised, cell with vacuum, 5 steps): 14 min on 16 vCPUs (Intel Xeon).", "r²SCAN relaxation in a fixed cell, 4 runs (spin-polarised, cell with vacuum): from 43 s (32 atoms, 49 k-points, 5 steps) to 3.1 min (64 atoms, 25 k-points, 6 steps) on 16 vCPUs (AMD EPYC), summing to 5.7 min.", "r²SCAN single point (48 atoms, 49 k-points, spin-polarised, cell with vacuum): 4.2 min on 16 vCPUs (AMD EPYC).", "r²SCAN single point, 6 runs (spin-polarised): from 27 s (16 atoms, 10×10×10 k-mesh) to 4.4 min (16 atoms, 1,274 k-points) on 16 vCPUs (AMD EPYC), summing to 11 min.", "Together these used 12 vCPU-hours.", "These runs were for 4 cuts of its faces together."]}}